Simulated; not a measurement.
{"formula": "Sr3AlP3", "space_group": "Cmce", "property": "point defect", "of": {"defect": "Al vacancy"}, "method": {"name": "HSE06 supercell at one k-point, with the atoms held where r²SCAN+rVV10 left them after a search in PBEsol, and corrected for its size", "program": "VASP 6.6.1, with our DFT code for the band gap and the permittivities, and pydefect 0.10.1 for the correction", "known_error": "This sort of defect wasn't checked systematically, but donors' levels deeper than 0.1 eV were 0.3 eV from measured ones on average, and anion vacancies' 0.5 eV; it binds localised holes less deeply than our study in r²SCAN, by up to 2 eV in the widest gaps."}, "notes": ["Charges from +3 to −3 were calculated, in a supercell of 56 atoms whose images lie 9.9 Å apart. There, at one mean-value k-point, away from Γ, VASP relaxed 47 defect structures with PBEsol, and then, with r²SCAN+rVV10, the best at each charge that the defect held. A relaxation stops, often at its first step in the second functional, once it is predicted to gain under 4 meV more in the first or 8 meV in the second, and that gain is counted. One that runs out of steps may have up to 50 meV left. The size correction (after Kumagai and Oba) uses a static permittivity of 14.5 to 16.3 by axis.", "At a charge of −1 or above, the vacancy's holes can bond the anions around it in many ways. So further starting structures brought those anions together, or moved one towards the empty site. The most promising new structures, if any, were also relaxed in r²SCAN+rVV10, and count where it finds them clearly lower. A still lower one isn't ruled out.", "The remaining notes are on the crystal's structure and ground state.", "The gap in r²SCAN+rVV10 is typically 20 to 30% too narrow, by our tests."], "caution": "Some of these results are doubtful; see the notes after them.", "structure": {"cell": {"a": 18.642, "b": 6.435, "c": 12.372}, "sites": [["Sr", "8f", 0, 0.1688, 0.1529], ["Sr", "16g", 0.1772, 0.1848, 0.8684], ["Al", "8d", 0.4159, 0, 0], ["P", "8f", 0, 0.2075, 0.4003], ["P", "16g", 0.1576, 0.2004, 0.6189]], "relaxed_in": "r²SCAN+rVV10", "starting_structure": "a calculated one from the Alexandria database"}, "values": {"host_band_gap_eV": 1.79, "stable_charges": [3, 1, -3], "further_charges_may_be_stable": true, "transition_levels": [{"charges": "+3/+1", "above_valence_band_eV": 0.65, "below_conduction_band_eV": 1.15}, {"charges": "+1/-3", "above_valence_band_eV": 0.86, "below_conduction_band_eV": 0.94}]}, "ground_state": {"method": "r²SCAN+rVV10", "program": "our DFT code", "energy_above_hull_meV_per_atom": 0, "magnetic_order": "none"}, "notes_on_the_results": {"notes": ["VASP then ran HSE06 on eight of the defect's structures and on the perfect cell, with the atoms held. Those are the states that were stable in r²SCAN or might become so, and the hybrid hasn't tested any other charge. The valence-band top is the perfect cell's highest level, moved by r²SCAN's step from its k-point to the true top, and the gap of 1.8 eV is HSE06's by our DFT code.", "As the Fermi level rises through the gap, the defect's charge goes from +3 to +1, then −3. (+3/+1) lies 0.65 eV above the valence-band top and 1.15 eV below the conduction-band bottom. It takes more than one electron at once (negative U), and there the charge +2 lies 0.19 eV higher. (+1/−3) lies 0.86 eV above the valence-band top and 0.94 eV below the conduction-band bottom. It takes more than one electron at once (negative U), and there the charge 0 lies 0.54 eV higher, −1 lies 0.34 eV higher and −2 lies 0.07 eV higher.", "Counting from the valence-band top, the study from r²SCAN+rVV10's energies, in the same gap, has (+3/+1) at 0.62 eV; (+1/−2) at 0.73 eV; (−2/−3) at 0.92 eV. That study's energy at a charge of −2 isn't plain r²SCAN's, whose self-interaction tends to spread a carrier. The trapped hole's energy is taken from its orbital, as calculated in the same structure without that carrier.", "At a charge of −3, its 4 nearest P (at first 2.39 Å away) move about 0.25 Å outwards. At a charge of +1, one P atom nearby moves 1.9 Å towards the site, and then has 2 P at 2.24 Å. At a charge of +3, one P atom nearby moves 2.4 Å, into the empty site, and then has 3 P at 2.21 to 2.25 Å.", "With self-interaction taken out, the study in r²SCAN traps a hole 0.92 eV from the valence-band top, at a charge of −2. Methods can differ by half an eV or more on such a carrier, even on one structure.", "At a charge of +3 it has in effect become P on Al's site beside a vacancy of P. No barrier to that change was calculated, so a plain vacancy may persist, with other levels. Only the nearest neighbours are listed, so longer bonds may be left out.", "The remaining notes are on the crystal's structure and ground state.", "Learned potentials relaxed some other structures of this formula and put them higher, and DFT didn't calculate them, so one may still be lower."]}, "run_times": {"this_property": ["Our DFT code, r²SCAN single point (28 atoms, 12 k-points): 15 s on 4 vCPUs (AMD EPYC).", "Our DFT code, r²SCAN single point (28 atoms, 48 k-points): 19 s on 16 vCPUs (AMD EPYC).", "Our DFT code, r²SCAN single point with band energies (28 atoms, 12 k-points, bands at 31 k-points): 17 s on 16 vCPUs (AMD EPYC).", "Our DFT code, r²SCAN single point with band energies (28 atoms, 12 k-points, bands at 4 k-points): 19 s on 4 vCPUs (AMD EPYC).", "Our DFT code, HSE06 single point (28 atoms, 12 k-points): 90 s on 32 vCPUs (AMD EPYC).", "Our DFT code, r²SCAN single point with band energies (28 atoms, 45 k-points, bands at 4 k-points): 10 s on 16 vCPUs (AMD EPYC).", "Our DFT code, r²SCAN DFPT Γ-point phonons, permittivity and Born charges with their ground state (28 atoms, 45 k-points, further k-points of its own for the field's response): 3.6 min on 16 vCPUs (AMD EPYC).", "pydefect, finite-size charge corrections, 66 runs: 2 to 6 s each on 4 vCPUs (AMD EPYC), summing to 3.4 min.", "Its runs, timed or not, include those on the perfect crystal, and the semilocal search for the defect's structures."]}}